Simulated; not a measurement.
{"step": "Ru(Me-amd)2(CO)2* → Ru(Me-amd)2(CO)* + CO*", "abbreviations": {"Me-amd": "N,N'-dimethylacetamidinate, C4H9N2"}, "face": "RuAl(100)", "about": "Part of a network of reactions for the thermal atomic layer deposition of RuAl on itself. The slab was cut from the crystal at rev-vdW-DF2's lattice (a = 2.993 Å), and is 8.8 Å thick, with its lowest 57% of atoms held and Al outermost. In rev-vdW-DF2 it had the lowest surface energy of 8 endings of 5 low-index faces that aren't polar, each in its smallest cell, at chemical potentials midway between those of the film's equilibria with its two neighbouring solids. In rev-vdW-DF2's tests of this slab with Cl, CO and an adatom, a finer k-mesh than the energies' moved an energy of adsorption by up to 0.02 eV (0.9%), a wider cell (where the site was the same) by 0.02 eV (0.9%), and more held layers by 0.02 eV (1.2%), where the percentages are of those energies' mean size.", "method": "Plane-wave PAW DFT in our DFT code. rev-vdW-DF2 made the structures and vibrations, from starts that learned potentials proposed, and r²SCAN+rVV10, optB88-vdW and RPBE are single points on those structures. optB88-vdW is close kin to rev-vdW-DF2, so their agreement shows little, and RPBE has no dispersion, so it binds large fragments too weakly. A star marks what is adsorbed. Each fragment is alone in its cell on a clean face, where a film that grows is crowded and rough. Energies are electronic, with no zero-point energy unless they say so. The slab is Al72Ru54, with its lowest 72 atoms held, in a cell of 1.61 nm² by 30 Å, with a dipole correction. Its k-mesh is 2×2 shifted for structures and 3×3 for energies, which are extrapolated from a Gaussian smearing of 0.2 eV. Each energy had a search for lower electronic states. rev-vdW-DF2's also tested for a magnet, and the other methods have spin only where it found one. Wavenumbers are with the slab held still, so by the reduced mass the stretch of a bond to one of its atoms is too low, by up to about half where that atom is much the lighter. Reactants and products are each at their lowest found, and apart, from runs that aren't among those timed here. For a metal complex that any cycle doses, a whole silane, H2, O2, O3 and N2O, that is only among the forms in which it lands from the gas. Free molecules and solids were relaxed in rev-vdW-DF2 too, in cells and meshes of their own, and each method has one cutoff for them and the slab. Atoms count as bonded within 1.22 times the sum of their covalent radii plus 0.1 Å, and hollows of different stacking aren't told apart.", "search": "The learned potential PET-MAD began 18 scans and 40 guesses with the bonds half made, and refined the lowest, which it also tried at 24 other places. Another learned potential climbed from 32 copies of the lowest tops. DFT tried 3 of the lowest paths, and a lower one may exist. Moves between sites and conformers are taken to be faster than the step. One calculator jumped between all these structures, which is the likely cause of any warning on its trajectory's energy.", "known_errors": ["Against 15 barriers of small molecules on Ru, Rh, Ir and NiAl, derived from measurements (three are those of functionals that match molecular beams, one of them RPBE), the mean absolute error was 0.41 eV (46% of the mean size) in rev-vdW-DF2, 0.50 (55%) in r²SCAN+rVV10, 0.35 (39%) in optB88-vdW and 0.16 (18%) in RPBE. On average rev-vdW-DF2 put the 7 from the gas 0.56 eV (77%) too low, the 5 splittings on the surface 0.29 eV (31%) too low and the 3 recombinations 0.28 eV (22%) too high. In rev-vdW-DF2, 29 differences between them of over 0.2 eV (0.87 on average) were 58% off, and 86% had the right sign. So rev-vdW-DF2 missed our pass mark (0.2 eV and 25%, with differences under 50% off and 85% right in sign). RPBE met it. Trends between faces are barely tested. No measured case had a halogen, a precursor or a large ligand, or was on Mo or a silicide.", "In all 26 whole reactions that were checked against tabulated enthalpies (of metal halides, carbonyls and RuO₄), all four methods put the way from the gaseous precursor to the film too far uphill, by a mean 1.6 to 1.9 eV a molecule (47% to 57% of the mean size). Their spread doesn't show this error, and how it's shared among the steps is unknown.", "A random 162 steps were searched again on PET-MAD alone, about three times as hard and from another seed. In rev-vdW-DF2 its top was over 0.1 eV lower (about 14% of a typical barrier) in 24, and that much higher in 11. Only 10 of the lower ones were converged saddles that lead to the products, and those were at most 0.5 eV lower.", "As a test of the program alone, VASP made r²SCAN+rVV10 single points on the same structures for 1099 steps of smaller fragments without spin. Its barriers differed from our DFT code's by a mean 0.004 eV (0.6% of their mean size), and by at most 0.03."], "outcome": "The top is a saddle that was converged on DFT's forces, with a negative curvature along its mode. DFT relaxations from its two sides gave the structures before and after it. Those could stop at 0.05 eV/Å, so either may be a shelf and no true minimum. It's the highest point of a path of several stages, not all of which DFT followed.", "top_above_the_reactants_eV": {"rev-vdW-DF2": 0.93, "r²SCAN+rVV10": 0.84, "optB88-vdW": 0.99, "RPBE": 1.03, "range": "0.19 eV, 20% of their mean size (0.15 eV without RPBE)"}, "top_above_the_free_molecule_eV": {"rev-vdW-DF2": -1.26, "r²SCAN+rVV10": -1.4, "optB88-vdW": -1.44, "RPBE": 0.96, "range": "2.40 eV, 190% of their mean size (0.18 eV without RPBE)", "signs": "differ, but only by RPBE's"}, "reaction_energy_eV": {"rev-vdW-DF2": -2.17, "r²SCAN+rVV10": -2.27, "optB88-vdW": -2.14, "RPBE": -1.94, "range": "0.33 eV, 15% of their mean size (0.13 eV without RPBE)", "signs": "agree"}, "rates": {"about": "By transition-state theory, at kT/h over the highest in free energy of the top and the two sides, with no tunnelling, diffusion or count of equivalent paths. Where two fragments meet, a constant is per site, and is to be multiplied by both coverages. The adsorbate's atoms vibrate harmonically on a rigid slab, with imaginary modes and those under 50 cm⁻¹ raised to that, which understates the entropy of what is loosely bound.", "°C": [200, 300, 400], "forward": {"rev-vdW-DF2_zero_point_change_to_the_top_eV": -0.02, "rev-vdW-DF2_prefactor_over_the_top_at_300_°C_per_s": "1.4e+13", "log10_rate_constant_per_s": {"rev-vdW-DF2": [3.4, 5.1, 6.4], "r²SCAN+rVV10": [4.5, 6.0, 7.1], "optB88-vdW": [2.8, 4.6, 5.9], "RPBE": [2.4, 4.3, 5.6], "range": [2.1, 1.7, 1.5], "range_without_RPBE": [1.7, 1.4, 1.2]}}, "backward": {"rev-vdW-DF2_zero_point_change_to_the_top_eV": -0.09, "rev-vdW-DF2_prefactor_over_the_top_at_300_°C_per_s": "1.8e+14", "log10_rate_constant_per_s": {"rev-vdW-DF2": [-18.0, -12.3, -8.3], "r²SCAN+rVV10": [-17.9, -12.3, -8.3], "optB88-vdW": [-18.2, -12.5, -8.5], "RPBE": [-16.5, -11.0, -7.2], "range": [1.7, 1.5, 1.3], "range_without_RPBE": [0.3, 0.2, 0.2]}}, "from_the_gas": {"about": "Of an ideal gas that is trapped at every collision, and then either leaves or takes this step, on 15 sites a nm².", "collisions_per_site_and_s_at_10_Pa": [4500.0, 4100.0, 3700.0], "log10_chance_per_collision": {"rev-vdW-DF2": [0.0, 0.0, -0.1], "r²SCAN+rVV10": [0.0, 0.0, 0.0], "optB88-vdW": [0.0, 0.0, 0.0], "RPBE": [-19.0, -17.2, -15.9], "range": [19.0, 17.2, 15.9], "range_without_RPBE": [0.0, 0.0, 0.1]}}}, "in_rev-vdW-DF2": {"apart": {"Ru(Me-amd)2(CO)2*": "Ru to 1 Al; N to 1 Al; O to 1 Al (×2); C to 1 Al", "Ru(Me-amd)2(CO)*": "Ru to 4 Al; N to 1 Al (×4)", "CO*": "C to 1 Al"}, "along_the_path": {"before": {"eV_against_the_top_on_the_structures_mesh": -0.09, "parting_Ru1–C34_Å": 2.23, "bonded": "Ru to 1 Al; N to 1 Al; O to 1 Al (×2); C to 2 Al and 1 Ru"}, "top": {"eV_against_the_top_on_the_structures_mesh": 0.0, "parting_Ru1–C34_Å": 2.81, "bonded": "Ru to 1 Al; N to 1 Al; O to 1 Al (×2); C to 2 Al and 1 Ru"}, "after": {"eV_against_the_top_on_the_structures_mesh": -0.35, "parting_Ru1–C34_Å": 3.66, "bonded": "Ru to 1 Al; N to 1 Al; O to 1 Al; C to 2 Al and 1 Ru"}}, "at_the_top": {"bonds_to_the_slab_Å": {"Ru1–Al(s)": [2.58], "N27–Al(s)": [2.07], "O33–Al(s)": [1.99], "C34–Ru(s)": [1.96], "C34–Al(s)": [2.1, 2.12], "O35–Al(s)": [1.93]}, "own_bonds_Å": {"Ru1–N6": 2.07, "C2–N6": 1.43, "N6–C7": 1.33, "C7–C8": 1.5, "Ru1–N12": 2.23, "C7–N12": 1.33, "N12–C13": 1.43, "Ru1–N21": 2.21, "C17–N21": 1.45, "N21–C22": 1.29, "C22–C23": 1.5, "Ru1–N27": 2.22, "C22–N27": 1.42, "N27–C28": 1.48, "Ru1–C32": 1.76, "C32–O33": 1.23, "C34–O35": 1.29}, "bader_charge_e": -2.5, "bader_charges_e": {"Ru1": 0.71, "C2": 0.38, "N6": -1.12, "C7": 1.04, "C8": 0.01, "N12": -1.14, "C13": 0.39, "C17": 0.34, "N21": -1.15, "C22": 0.95, "C23": -0.0, "N27": -1.23, "C28": 0.31, "C32": 0.56, "O33": -1.34, "C34": -0.05, "O35": -1.28}, "work_function_eV": {"clean": 3.39, "with_it": 2.81}, "d_band_centre_of_the_bonded_atoms_when_clean_eV": -1.23, "largest_move_of_a_slab_atom_Å": 0.37, "wavenumbers_cm-1": "41i 25 37 43 45 54 59 64 73 92 107 112 115 130 137 139 158 170 183 193 202 227 237 245 252 267 276 312 317 328 350 355 367 384 397 493 521 532 533 547 553 573 578 600 632 771 778 926 929 987 1003 1015 1059 1071 1078 1093 1094 1104 1104 1122 1127 1128 1196 1256 1266 1340 1343 1377 1381 1387 1393 1402 1412 1413 1417 1422 1424 1430 1433 1435 1442 1444 1450 1513 1551 1622 1640 2844 2871 2890 2891 2904 2912 2926 2939 2951 2952 2954 2967 2979 2989 3018 3019 3029 3044", "structure_Å": "Ru1 0.00 0.00 2.81; C2 1.79 -2.59 3.59; H3 2.19 -3.08 4.49; H4 2.66 -2.19 3.02; H5 1.32 -3.36 2.96; N6 0.87 -1.53 3.89; C7 0.53 -1.10 5.11; C8 0.93 -1.80 6.39; H9 0.97 -2.88 6.25; H10 0.21 -1.59 7.19; H11 1.92 -1.46 6.73; N12 -0.19 0.00 5.02; C13 -0.69 0.78 6.13; H14 -0.74 0.21 7.07; H15 -1.71 1.13 5.91; H16 -0.07 1.67 6.31; C17 -2.97 -1.47 3.68; H18 -3.72 -1.86 2.96; H19 -3.50 -1.09 4.57; H20 -2.33 -2.30 3.97; N21 -2.15 -0.45 3.06; C22 -2.54 0.77 2.86; C23 -3.85 1.36 3.29; H24 -3.80 1.68 4.34; H25 -4.66 0.63 3.20; H26 -4.10 2.24 2.68; N27 -1.51 1.53 2.27; C28 -1.32 2.85 2.92; H29 -1.19 2.73 4.01; H30 -2.16 3.54 2.72; H31 -0.41 3.31 2.52; C32 1.47 0.88 2.40; O33 2.41 1.60 2.07; C34 -0.13 -2.14 0.98; O35 -0.99 -2.68 1.77; Al(s) 0.42 -0.24 0.27; Al(s) -1.69 1.62 0.21; Al(s) 2.52 1.69 0.08; Ru(s) 0.35 -2.51 -0.88; Al(s) -1.99 -2.67 0.11"}}, "notes": ["Ru(Me-amd)2(CO)2* is taken as it lands from the gas, with no full bond from its Ru to the slab. A form with one may be much lower, and may be the one in which it lands on another face.", "Whatever has over nine atoms other than H is in a wider cell than the rest. Each energy is taken against its own cell's clean slab."], "run_times": ["a search for a fragment's poses with the learned potential PET-MAD (161 atoms): 1,604 s on 16 vCPUs (AMD EPYC).", "a search for a step's saddles with the learned potential PET-MAD (161 atoms): 4,193 s on 16 vCPUs (AMD EPYC).", "rev-vdW-DF2 search for a saddle and its ends in our DFT code, with the learned potential PET-MAD choosing the steps, 2 runs (161 atoms): 541 to 1,949 s each on 16 vCPUs (AMD EPYC).", "rev-vdW-DF2 relaxation of a slab in our DFT code (126 atoms): 84 s on 16 vCPUs (AMD EPYC).", "rev-vdW-DF2 single point on a slab in our DFT code, with a search for lower electronic states, 3 runs (126 to 161 atoms): 59 to 740 s each on 16 vCPUs (AMD EPYC, Intel Xeon).", "r²SCAN+rVV10 single point on a slab in our DFT code, with a search for lower electronic states, 2 runs (126 to 161 atoms): 273 to 457 s each on 16 vCPUs (AMD EPYC, Intel Xeon).", "optB88-vdW single point on a slab in our DFT code, with a search for lower electronic states, 2 runs (126 to 161 atoms): 100 to 127 s each on 16 vCPUs (AMD EPYC).", "RPBE single point on a slab in our DFT code, with a search for lower electronic states, 2 runs (126 to 161 atoms): 68 to 103 s each on 16 vCPUs (AMD EPYC).", "searches for saddles and their ends with a learned potential, and not DFT (161 atoms): 54 s on one shared H100.", "rev-vdW-DF2 force constants of an adsorbate by finite differences in our DFT code, 6 runs (161 atoms): 1,272 to 3,843 s each on 16 vCPUs (AMD EPYC, Intel Xeon)."]}